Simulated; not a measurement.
{"formula": "Sr2RhO4", "space_group": "I4_1/acd", "property": "electric field gradients and quadrupole couplings", "method": {"name": "r²SCAN", "program": "dft", "known_error": "In our tests on 74 crystals, none a known magnet or with a U, 83 quadrupole couplings lay typically 10% from the measured ones, but small ones can be far off, and in four salts with nearly degenerate d orbitals Fe's Mössbauer splittings were mostly 1.6 to 3 times too large."}, "notes": ["The gradients are for atoms at rest. Vzz is the tensor's principal value of largest size. A coupling is the size of eQVzz/h, for the isotope's tabulated quadrupole moment Q (Stone, IAEA, INDC(NDS)-0833, 2021). A site's number counts its element's sites in the structure's order.", "The gradients are those of the magnetic state, whose order, uneven filling of the orbitals or slight distortion can give a site a gradient or an asymmetry that the structure's symmetry forbids. Where it makes a site's atoms differ, the largest is given. An NQR line leaves out the hyperfine field of that order, which would split it.", "The remaining notes are on the crystal's structure and ground state.", "Without a U, r²SCAN can turn an insulating oxide or halide with moments into a metal.", "r²SCAN can give a metal moments that are too large, or that the real one lacks, and can choose the wrong order."], "caution": "Some of these results are doubtful; see the notes after them.", "structure": {"origin_choice": 2, "cell": {"a": 5.447, "c": 25.846}, "sites": [["Sr", "16d", 0, 0.25, 0.0508], ["Rh", "8a", 0, 0.25, 0.375], ["O", "16d", 0, 0.25, 0.2953], ["O", "16f", 0.2001, 0.4501, 0.125]], "relaxed_in": "r²SCAN", "starting_structure": "a calculated one from the Materials Project"}, "values": {"sites": {"Sr": {"Vzz_1e21_V_per_m2": 5.76, "asymmetry": 0.91, "isotope": "87Sr", "quadrupole_coupling_size_MHz": 42.5, "highest_NQR_line_MHz": 6.58}, "Rh": {"Vzz_1e21_V_per_m2": 4.98, "asymmetry": 0.02}, "O1": {"Vzz_1e21_V_per_m2": 8.89, "asymmetry": 0.01, "Vzz_axis": "along c (towards a neighbouring Rh)", "isotope": "17O", "quadrupole_coupling_size_MHz": 5.51, "highest_NQR_line_MHz": 1.65}, "O2": {"Vzz_1e21_V_per_m2": 12.0, "asymmetry": 0.22, "Vzz_axis": "at right angles to c (towards a neighbouring Rh)", "isotope": "17O", "quadrupole_coupling_size_MHz": 7.43, "highest_NQR_line_MHz": 2.21}}}, "ground_state": {"method": "r²SCAN", "program": "dft", "energy_above_hull_meV_per_atom": 0, "magnetic_order": "ferromagnetic", "kind_of_order_is_decided_in_this_method": false}, "notes_on_the_results": {"notes": ["By Löwdin's projections, O1's p orbital along the axis of Vzz holds 1.50 electrons, and the two across it 1.73 each on average; O2's p orbital along the axis of Vzz holds 1.45 electrons, and the two across it 1.72 each on average. These counts move charge from anions to cations, so they compare only between sites with like neighbours, and to about 0.03 electron. In our tests such counts followed large changes of a gradient, but not always those of about 10%.", "At Sr and Rh, a coarser mesh of k-points may change the gradient by up to a quarter, or by 0.04 × 10²¹ V/m² where it is small.", "Where the asymmetry is near 1, Vzz's sign and axis say little.", "The remaining notes are on the crystal's structure and ground state.", "The crystal's relaxation began in space group C2/c with 28 atoms in the primitive cell, and ended within 0.03 Å of the higher symmetry of space group I4_1/acd.", "The magnetic order is undecided, since the lowest states are too close to rank with confidence.", "The ground state leaves out spin–orbit coupling, which is strong on Rh, and can change or remove the moments, and with them the order and any gap."]}, "run_times": {"this_property": ["r²SCAN single point with electric field gradients, 2 runs (28 atoms, spin-polarised): 40 s (128 k-points) and 62 s (297 k-points) on 16 vCPUs (AMD EPYC).", "r²SCAN single point (28 atoms, 324 k-points, spin-polarised): 2.5 min on 16 vCPUs (AMD EPYC).", "Together these used 66 vCPU-minutes."]}}